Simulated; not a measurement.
{"formula": "Mg4Ag2In5", "space_group": "P2/m", "property": "plasma frequency and Fermi velocity", "method": {"name": "r²SCAN", "program": "The DFT code and BoltzTraP2 26.3.1", "known_error": "In our tests on 28 metals, its plasma frequencies missed the measured ones by 13% in the median and were mostly too high, most of all in the magnets Fe and FeSn, at 1.7 and 2.6 times the measured."}, "notes": ["BoltzTraP2 interpolated the bands from 13738 irreducible k-points. The sums over the Fermi surface are at 300 K, without spin–orbit coupling. The plasma frequency is Drude's, unscreened. All electrons are taken to have one mean free path λ, which isn't calculated. Correlations that make electrons heavier are left out."], "values": {"plasma_frequency_eV": 6.28, "rms_fermi_velocity_1e5_m_per_s": 10.1, "resistivity_times_mean_free_path_1e-16_ohm_m2": 13.4, "lowest_plasma_frequency_eV": 5.61, "highest_plasma_frequency_eV": 7.17, "resistivity_times_mean_free_path_along_best_axis_1e-16_ohm_m2": 11.2, "resistivity_times_mean_free_path_along_worst_axis_1e-16_ohm_m2": 15.9}, "structure": {"cell": {"a": 7.763, "b": 3.23, "c": 9.59, "beta": 92.75}, "sites": [["Mg", "2m", 0.2714, 0, 0.577], ["Mg", "2m", 0.2986, 0, 0.1348], ["Ag", "2n", 0.4179, 0.5, 0.3655], ["In", "1b", 0, 0.5, 0], ["In", "2n", 0.043, 0.5, 0.329], ["In", "2n", 0.352, 0.5, 0.8615]], "relaxed_in": "r²SCAN", "starting_structure": "a calculated one from the Alexandria database"}, "ground_state": {"method": "r²SCAN", "program": "dft", "energy_above_hull_meV_per_atom": 0, "magnetic_order": "none"}, "notes_on_the_results": {"notes": ["The plasma frequency is 7.17 eV along b, 5.97 at 10° from [101] and 5.61 at 2° from [10−1], with a root mean square of 6.28. On their own k-mesh, these sums have 0.32 states per eV and atom at the Fermi level.", "The resistivity times λ is 11.2 × 10⁻¹⁶ Ω m² along b, 13.9 at 13° from [101] and 15.9 along [10−1], with a harmonic mean of 13.4."]}, "run_times": {"this_property": ["r²SCAN single point with band energies, 23 runs (11 atoms, 180 k-points): from 11 s (bands at 233 k-points) to 49 s (bands at 1,526 k-points) on 16 vCPUs (AMD EPYC), summing to 12 min.", "BoltzTraP2, band interpolation and Boltzmann transport, 4 runs (11 atoms): from 13 s (6 bands, 95 irreducible k-points) to 24 s (7 bands, 1,705 irreducible k-points) on 4 vCPUs (AMD EPYC), summing to 67 s.", "BoltzTraP2, band interpolation and Boltzmann transport, 2 runs (11 atoms): 3.1 min (7 bands, 4,780 irreducible k-points) and 9.3 min (8 bands, 13,738 irreducible k-points) on 32 vCPUs.", "Together these used 9.9 vCPU-hours."]}}